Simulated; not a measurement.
{"formula": "BaMg2PtSi", "space_group": "I4mm", "property": "Bader charges", "method": {"name": "r²SCAN, with Bader's analysis of the density", "program": "our DFT code", "known_error": "In our tests on over 100 crystals, our DFT code's and VASP's mean charges of an element differed by 0.01 e in the median, and by about 0.3 e at most, in perchlorates, where our DFT code's match a calculation with all the electrons."}, "notes": ["A Bader charge is not an oxidation state: in a salt it's usually smaller, and in an alloy it also counts how the atoms share the space.", "Our own script averages the atoms' charges, and gives any maximum of the density on a bond between two like atoms of a non-metal or metalloid to those atoms.", "Electrons between the atoms, as in an electride, count as an atom's unless the density has a maximum there.", "The values leave out spin–orbit coupling."], "structure": {"cell": {"a": 4.573, "c": 11.212}, "sites": [["Ba", "2a", 0, 0, 0], ["Mg", "4b", 0, 0.5, 0.2472], ["Pt", "2a", 0, 0, 0.3885], ["Si", "2a", 0, 0, 0.6056]], "relaxed_in": "r²SCAN", "starting_structure": "a calculated one from the Open Quantum Materials Database"}, "values": {"mean_charges_e": {"Ba": 1.24, "Mg": 1.48, "Pt": -2.4, "Si": -1.8}, "mean_basin_volumes_Å3": {"Ba": 26.4, "Mg": 7.5, "Pt": 40.0, "Si": 35.9}}, "ground_state": {"method": "r²SCAN", "program": "our DFT code", "energy_above_hull_meV_per_atom": 92, "magnetic_order": "none"}, "run_times": {"this_property": ["Our DFT code, r²SCAN single point with Bader charges (5 atoms, 864 k-points): 20 s on 4 vCPUs (Intel Xeon)."]}}